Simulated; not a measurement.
{"material": "amorphous SiO₂/largely crystalline HfO₂ with an oxide layer of 75% Ca and 25% Na", "family": "dipole layers between amorphous silica and largely crystalline hafnia", "design": {"dopant": "Ca", "codopant": "Na", "share": 25}, "added_cations_1e14_per_cm2": {"Ca": 5.44, "Na": 1.81}, "method": "Learned potentials made this structure. NEP89 quenched the two films, and PET-MAD relaxed them, and then, with every mass set to 25 u, melted the middle of the stack at 5000 K, held it at 3200 K for 4.5 ps, cooled it to 1400 K in 9 ps and then to 100 K, and relaxed it. r²SCAN at 500 eV (PAW, Γ point, dipole correction) then relaxed it for up to 12 steps, towards 0.12 eV/Å. Atoms tagged 0 stayed where the potentials put them, and those tagged 2 moved as one body. The undoped stacks' and crystalline oxides' values were calculated beforehand in the DFT code, with the same PAW files. A threshold shift is the vacuum step of a blank, which is the same stack with a layer of HfO₂, less this stack's.", "check_against_measurements": "This method missed its check: for six elements, differences between mean shifts were 0.32 V off, where 0.25 was allowed and predicting no change gives 0.44. That supports a large change's direction, and not its size. The other quantities are unchecked. No measured shift was compared for Ca. No measured shift was compared for Na.", "limits": "There is no silicon channel, gate metal or fixed charge, and the layer was put at the interface by hand. The potentials have no explicit long-range electrostatics. PET-MAD's energies favour large dipoles more than r²SCAN's do, so it probably exaggerates differences between layers. The slab's free faces can set its gap. The melt's height is fixed by an assumed volume for each oxide, which the added thickness mostly repeats.", "note": "This is one small glass. Its step scatters from glass to glass by 0.6 to 1.2 V, depending on the layer, so only the mean of many is a prediction. A state's shares are as the DFT code divides it among the atoms, and another division would give other shares.", "zero_of_the_shifts": "The blank only adds HfO₂ to HfO₂, which should shift nothing, yet its vacuum step lies 0.26 ± 0.05 V from that of the stack with no layer, for an unknown cause. So the zero of these shifts is unsure by about that much, and those from the blank were mostly more negative than the measured ones.", "threshold_shift_of_all_cells_V": {"mean": -1.138, "standard_error": 0.086, "cells": 128, "mean_from_the_stack_with_no_layer": -0.874}, "r2SCAN": {"vacuum_step_hafnia_less_silica_eV": -0.163, "slab_gap_eV": 4.129, "highest_filled_state_shares": {"O": 0.94, "Si": 0.0, "Hf": 0.04, "Ca": 0.01, "Na": 0.0}, "lowest_empty_state_shares": {"O": 0.65, "Si": 0.14, "Hf": 0.09, "Ca": 0.11, "Na": 0.01}, "threshold_shift_V": -1.533, "largest_force_left_eV_per_angstrom": 0.117, "dopants": {"Ca": {"effective_coordination_number": 4.21, "oxygen_bond_angstrom": 2.303, "share_of_its_oxygens_on_Si": 0.8, "share_of_its_oxygens_on_Hf": 0.35}, "Na": {"effective_coordination_number": 5.19, "oxygen_bond_angstrom": 2.3, "share_of_its_oxygens_on_Si": 0.5, "share_of_its_oxygens_on_Hf": 0.75}}, "Si_O_Si_bridges": 41, "oxygens_on_one_Si": 14, "O_O_bonds": 0}, "structure_from_the_learned_potentials": {"cell_angstrom": [10.5, 10.5, 28.0], "elements": "O O O O O Si Si O O O O O O O Si O O Si O O O Si Si Si Si O O Si O O O Si O Si O O O O O O O Si O O O Si O Si O O Si Si O O Si O Si O O Si Si O O O Si O Si O O Si O Si O O O O Hf Hf O Hf Hf O O O O O O O O Hf O O Hf Hf O Hf O Hf Hf O O O Hf O Hf Hf O Hf O Hf O O O O Hf O Hf Hf O Hf O Hf O Hf O O O O O O O O O O O O O O O Hf Hf Hf O O Ca O Ca O Ca Ca O O Ca O Ca Na Na O O", "tags": "000100001100000111100001011101001111100100100110101111101101001110011110211212212211111222212122211111211222112122121222111211122212112221212112111111111111111", "positions_angstrom": [[8.595, 2.858, 5.102], [7.49, 2.323, 7.412], [4.572, 2.184, 7.696], [4.785, 2.622, 10.315], [8.938, 7.068, 8.353], [7.246, 3.088, 6.003], [4.482, 1.883, 6.107], [7.182, 4.684, 6.286], [8.025, 3.205, 11.633], [4.934, 0.176, 9.397], [0.291, 10.341, 7.766], [3.583, 8.041, 5.65], [9.866, 8.601, 6.06], [5.073, 6.066, 6.214], [10.054, 2.414, 5.704], [10.178, 4.65, 11.492], [3.585, 4.872, 9.642], [4.203, 1.669, 9.157], [4.67, 4.49, 12.14], [5.875, 2.416, 5.423], [7.478, 7.368, 6.252], [3.532, 6.531, 6.254], [8.811, 2.454, 8.334], [1.807, 5.647, 14.04], [6.568, 6.095, 6.789], [8.892, 3.719, 9.282], [2.706, 1.009, 9.248], [6.809, 4.248, 15.356], [2.935, 6.519, 7.775], [2.349, 3.276, 11.27], [10.207, 0.818, 5.366], [3.209, 9.513, 6.238], [1.87, 4.08, 14.404], [10.272, 8.852, 11.538], [1.027, 9.52, 12.292], [3.101, 0.665, 12.669], [8.854, 1.118, 9.284], [2.65, 5.409, 5.44], [6.499, 6.269, 8.41], [7.142, 1.553, 13.338], [4.184, 0.282, 5.862], [2.167, 3.931, 5.981], [1.146, 5.794, 9.66], [8.343, 9.506, 7.879], [10.048, 2.59, 7.314], [7.683, 6.807, 9.424], [5.989, 5.646, 15.264], [9.527, 10.202, 8.776], [7.935, 5.674, 10.542], [0.786, 3.398, 5.278], [3.769, 3.897, 10.973], [2.669, 9.681, 12.247], [10.101, 9.469, 10.056], [3.031, 9.208, 10.663], [0.738, 5.877, 11.235], [2.064, 4.099, 7.616], [3.386, 9.993, 9.301], [7.852, 4.087, 14.133], [1.741, 9.798, 5.642], [8.78, 4.339, 10.758], [8.673, 8.107, 7.084], [3.147, 9.31, 7.84], [10.397, 7.258, 11.389], [6.316, 9.831, 12.012], [7.342, 8.595, 11.965], [3.262, 2.797, 5.577], [2.335, 5.307, 8.686], [7.368, 8.102, 10.351], [9.66, 2.215, 13.618], [8.211, 2.759, 13.227], [8.895, 9.172, 12.341], [0.245, 10.005, 6.176], [3.667, 2.633, 22.831], [5.097, 9.444, 15.462], [5.896, 2.905, 15.475], [1.226, 2.632, 22.892], [8.482, 0.793, 18.79], [2.375, 4.382, 22.466], [8.875, 7.881, 20.878], [3.514, 8.176, 15.337], [10.286, 6.131, 21.368], [8.916, 9.637, 22.828], [4.75, 2.608, 19.262], [2.318, 6.086, 18.529], [3.402, 8.704, 13.33], [4.637, 0.926, 17.31], [4.738, 4.369, 17.347], [8.915, 2.636, 22.83], [6.474, 2.634, 22.885], [2.374, 0.882, 22.465], [6.155, 0.884, 21.067], [7.468, 6.05, 18.828], [7.621, 4.383, 22.459], [3.465, 4.505, 18.866], [1.225, 9.63, 22.89], [10.288, 2.633, 21.362], [8.878, 0.89, 20.874], [0.595, 2.527, 17.615], [3.232, 0.836, 18.715], [4.705, 9.548, 19.086], [7.094, 7.462, 13.043], [10.143, 4.187, 17.194], [2.374, 7.88, 22.468], [7.14, 0.75, 17.031], [8.62, 7.83, 18.727], [5.036, 6.134, 21.358], [6.151, 4.384, 21.068], [7.622, 7.883, 22.46], [9.922, 6.107, 19.274], [5.929, 2.516, 17.549], [3.627, 0.884, 20.88], [1.814, 0.885, 17.17], [6.475, 6.134, 22.883], [3.668, 9.636, 22.837], [0.535, 9.658, 17.222], [3.626, 7.888, 20.881], [3.231, 7.882, 18.744], [7.624, 0.884, 22.457], [0.903, 0.883, 21.076], [10.29, 9.631, 21.361], [10.036, 2.602, 19.28], [8.796, 4.454, 18.707], [4.521, 7.609, 17.131], [5.037, 2.633, 21.359], [7.512, 2.646, 18.833], [7.104, 7.884, 17.09], [2.267, 2.866, 18.673], [0.901, 4.384, 21.08], [1.227, 6.131, 22.898], [3.67, 6.134, 22.834], [2.13, 8.426, 16.68], [6.475, 9.634, 22.886], [4.819, 6.187, 19.24], [9.755, 1.036, 17.213], [8.872, 4.39, 20.875], [3.623, 4.388, 20.878], [8.916, 6.133, 22.839], [7.408, 9.583, 18.948], [0.903, 7.878, 21.079], [5.92, 9.599, 17.405], [5.036, 9.635, 21.362], [6.006, 6.14, 17.442], [2.156, 9.576, 18.95], [6.152, 7.885, 21.069], [5.176, 0.352, 13.734], [0.599, 6.487, 14.662], [8.779, 0.749, 15.156], [1.867, 5.888, 12.376], [9.337, 7.746, 14.878], [6.716, 1.217, 10.958], [7.393, 4.388, 16.904], [9.953, 9.699, 19.128], [1.405, 2.4, 12.96], [9.85, 7.915, 17.202], [5.198, 6.314, 13.106], [3.945, 4.087, 15.163], [0.719, 6.164, 16.99], [10.27, 9.706, 15.369], [3.274, 6.298, 14.605]]}, "structure_after_r2SCAN": {"cell_angstrom": [10.5, 10.5, 28.0], "elements": "O O O O O Si Si O O O O O O O Si O O Si O O O Si Si Si Si O O Si O O O Si O Si O O O O O O O Si O O O Si O Si O O Si Si O O Si O Si O O Si Si O O O Si O Si O O Si O Si O O O O Hf Hf O Hf Hf O O O O O O O O Hf O O Hf Hf O Hf O Hf Hf O O O Hf O Hf Hf O Hf O Hf O O O O Hf O Hf Hf O Hf O Hf O Hf O O O O O O O O O O O O O O O Hf Hf Hf O O Ca O Ca O Ca Ca O O Ca O Ca Na Na O O", "tags": "000100001100000111100001011101001111100100100110101111101101001110011110211212212211111222212122211111211222112122121222111211122212112221212112111111111111111", "positions_angstrom": [[8.595, 2.858, 5.102], [7.49, 2.323, 7.412], [4.572, 2.184, 7.696], [4.786, 2.609, 10.282], [8.938, 7.068, 8.353], [7.246, 3.088, 6.003], [4.482, 1.883, 6.107], [7.182, 4.684, 6.286], [7.996, 3.086, 11.532], [4.875, 0.152, 9.41], [0.291, 10.341, 7.766], [3.583, 8.041, 5.65], [9.866, 8.601, 6.06], [5.073, 6.066, 6.214], [10.054, 2.414, 5.704], [10.085, 4.662, 11.417], [3.528, 4.86, 9.692], [4.167, 1.668, 9.145], [4.561, 4.372, 12.189], [5.875, 2.416, 5.423], [7.478, 7.368, 6.252], [3.532, 6.531, 6.254], [8.811, 2.454, 8.334], [1.642, 5.244, 13.816], [6.568, 6.095, 6.789], [8.862, 3.759, 9.217], [2.67, 1.008, 9.196], [6.516, 3.747, 15.078], [2.935, 6.519, 7.775], [2.352, 3.046, 11.167], [10.207, 0.818, 5.366], [3.209, 9.513, 6.238], [1.696, 3.673, 14.104], [10.187, 8.871, 11.538], [0.897, 9.731, 12.176], [3.174, 0.402, 12.712], [8.88, 1.122, 9.283], [2.65, 5.409, 5.44], [6.499, 6.269, 8.41], [7.124, 1.291, 13.111], [4.184, 0.282, 5.862], [2.167, 3.931, 5.981], [1.085, 5.812, 9.583], [8.343, 9.506, 7.879], [10.048, 2.59, 7.314], [7.678, 6.784, 9.411], [5.726, 5.154, 14.959], [9.527, 10.202, 8.776], [7.852, 5.638, 10.53], [0.786, 3.398, 5.278], [3.714, 3.808, 10.97], [2.557, 9.527, 12.175], [10.022, 9.383, 10.021], [2.899, 9.154, 10.576], [0.666, 5.858, 11.156], [2.064, 4.099, 7.616], [3.328, 9.99, 9.286], [7.765, 3.72, 14.061], [1.741, 9.798, 5.642], [8.695, 4.294, 10.718], [8.673, 8.107, 7.084], [3.147, 9.31, 7.84], [10.42, 7.28, 11.464], [6.126, 9.583, 12.086], [7.256, 8.467, 11.946], [3.262, 2.797, 5.577], [2.335, 5.307, 8.686], [7.333, 8.08, 10.318], [9.625, 1.886, 13.408], [8.195, 2.496, 13.073], [8.767, 9.178, 12.285], [0.245, 10.005, 6.176], [3.111, 2.049, 22.441], [4.736, 8.85, 15.082], [5.578, 2.409, 15.037], [0.669, 2.048, 22.501], [7.983, 0.225, 18.376], [1.819, 3.798, 22.076], [8.319, 7.297, 20.487], [3.034, 7.768, 15.068], [9.73, 5.547, 20.977], [8.36, 9.053, 22.437], [4.223, 2.018, 18.85], [1.82, 5.518, 18.174], [2.926, 8.262, 13.081], [4.139, 0.381, 16.849], [4.254, 3.798, 16.926], [8.359, 2.052, 22.44], [5.918, 2.05, 22.494], [1.818, 0.297, 22.075], [5.598, 0.3, 20.676], [6.952, 5.476, 18.502], [7.065, 3.799, 22.068], [2.953, 3.931, 18.454], [0.669, 9.046, 22.5], [9.732, 2.049, 20.971], [8.321, 0.306, 20.483], [0.085, 1.939, 17.216], [2.746, 0.287, 18.315], [4.174, 9.03, 18.71], [7.15, 7.238, 12.953], [9.636, 3.596, 16.806], [1.818, 7.296, 22.077], [6.64, 0.189, 16.601], [8.108, 7.257, 18.352], [4.48, 5.55, 20.967], [5.594, 3.8, 20.677], [7.065, 7.299, 22.069], [9.408, 5.524, 18.87], [5.442, 1.964, 17.18], [3.071, 0.3, 20.489], [1.342, 0.308, 16.773], [5.918, 5.55, 22.492], [3.111, 9.052, 22.446], [0.081, 9.076, 16.931], [3.07, 7.304, 20.49], [2.702, 7.336, 18.382], [7.068, 0.3, 22.066], [0.347, 0.299, 20.685], [9.734, 9.047, 20.97], [9.507, 1.992, 18.869], [8.297, 3.874, 18.344], [4.074, 7.13, 16.823], [4.481, 2.049, 20.968], [6.976, 2.032, 18.489], [6.629, 7.308, 16.773], [1.745, 2.301, 18.277], [0.345, 3.8, 20.69], [0.671, 5.547, 22.508], [3.114, 5.55, 22.444], [1.676, 7.837, 16.471], [5.919, 9.05, 22.495], [4.295, 5.592, 18.858], [9.276, 0.414, 16.785], [8.316, 3.806, 20.484], [3.067, 3.804, 20.487], [8.36, 5.549, 22.448], [6.894, 9.037, 18.582], [0.346, 7.294, 20.688], [5.449, 9.024, 17.07], [4.48, 9.05, 20.971], [5.503, 5.596, 17.126], [1.627, 9.054, 18.629], [5.596, 7.301, 20.678], [5.119, 0.273, 13.964], [0.391, 6.023, 14.404], [8.673, 0.106, 14.573], [1.844, 5.644, 12.201], [9.017, 7.12, 14.567], [6.548, 0.965, 10.947], [6.911, 3.789, 16.662], [9.425, 9.116, 18.762], [1.337, 1.98, 12.731], [9.36, 7.351, 16.837], [5.074, 6.272, 13.051], [3.821, 3.718, 14.539], [0.216, 5.565, 16.694], [10.057, 9.053, 14.988], [3.073, 5.9, 14.433]]}, "run_times": ["melt and quench of 2 cells with the learned potential PET-MAD, 64 runs (159 atoms): 2,047 to 5,089 s each on 4 vCPUs (AMD EPYC, Intel Xeon).", "r²SCAN relaxation, 128 runs (159 atoms): 94 to 1,174 s each on 16 vCPUs (AMD EPYC, Intel Xeon).", "HSE06 single point, 4 runs (159 atoms): 416 to 817 s each on 16 vCPUs (AMD EPYC, Intel Xeon)."]}